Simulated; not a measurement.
{"formula": "Nb2Mn3Fe", "space_group": "C2", "property": "plasma frequency and Fermi velocity", "method": {"name": "r²SCAN", "program": "The DFT code and BoltzTraP2 26.3.1", "known_error": "In our tests on 28 metals, its plasma frequencies missed the measured ones by 13% in the median and were mostly too high, most of all in the magnets Fe and FeSn, at 1.7 and 2.6 times the measured."}, "notes": ["BoltzTraP2 interpolated the bands from 885 irreducible k-points. The sums over the Fermi surface are at 300 K, without spin–orbit coupling. The plasma frequency is Drude's, unscreened. All electrons are taken to have one mean free path λ, which isn't calculated. Correlations that make electrons heavier are left out.", "These are the figures of the magnetic order that is given, and can change much with that order.", "The remaining notes are on the crystal's structure and ground state.", "r²SCAN puts the magnetic metals Cr, Fe and Co too low in energy beside many of their compounds, so one that has been made can seem unstable, most of all where that element is among its competing phases.", "A non-collinear magnetic order, of which none was calculated, may be lower.", "r²SCAN can give a metal moments that are too large, or that the real one lacks, and can choose the wrong order."], "values": {"plasma_frequency_eV": 1.75, "rms_fermi_velocity_1e5_m_per_s": 1.36, "resistivity_times_mean_free_path_1e-16_ohm_m2": 24.2, "lowest_plasma_frequency_eV": 1.49, "highest_plasma_frequency_eV": 1.92, "resistivity_times_mean_free_path_along_best_axis_1e-16_ohm_m2": 21.4, "resistivity_times_mean_free_path_along_worst_axis_1e-16_ohm_m2": 30.2}, "structure": {"cell": {"a": 8.569, "b": 4.903, "c": 4.966, "beta": 125.12}, "sites": [["Nb", "4c", 0.1272, 0, 0.8774], ["Mn", "2a", 0, 0.5184, 0], ["Mn", "4c", 0.2444, 0.2894, 0.4946], ["Fe", "2b", 0, 0.5307, 0.5]], "relaxed_in": "r²SCAN", "starting_structure": "a calculated one from the Alexandria database"}, "ground_state": {"method": "r²SCAN", "program": "dft", "energy_above_hull_meV_per_atom": 44, "magnetic_order": "antiferromagnetic"}, "notes_on_the_results": {"notes": ["The plasma frequency is 1.92 eV at 5° from c, 1.81 along b and 1.49 at 5° from the normal to the bc plane, with a root mean square of 1.75. On their own k-mesh, these sums have 0.90 states per eV and atom at the Fermi level.", "The resistivity times λ is 21.4 × 10⁻¹⁶ Ω m² at 3° from c, 22.7 along b and 30.2 at 3° from the normal to the bc plane, with a harmonic mean of 24.2.", "The remaining notes are on the crystal's structure and ground state.", "The crystal's relaxation began in space group R-3m with 6 atoms in the primitive cell, and didn't keep that symmetry.", "Another structure of this formula, one from OQMD in space group P6_3/mmc, lies 10 meV per atom below the crystal.", "Against the structure on which the magnetic orders were first compared, the lowest one's relaxation shifts atoms by up to 0.11 Å."]}, "run_times": {"this_property": ["r²SCAN single point with band energies, 6 runs (12 atoms, 500 k-points, spin-polarised): from 40 s (bands at 124 k-points) to 62 s (bands at 320 k-points) on 16 vCPUs (AMD EPYC), summing to 5.2 min.", "BoltzTraP2, band interpolation and Boltzmann transport, 3 runs (12 atoms, 16 bands): from 5 s (124 irreducible k-points) to 8 s (885 irreducible k-points) on 4 vCPUs (AMD EPYC), summing to 18 s.", "Together these used 85 vCPU-minutes."]}}